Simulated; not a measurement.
{"formula": "Li2MnF6", "space_group": "P-3m1", "property": "electronic permittivity and Born charges", "method": {"name": "HSE06 perturbation theory, with the ions held, on the structure from r²SCAN+U (U = 1.7 eV on Mn), in its magnetic order", "program": "dft", "known_error": "In our tests of HSE06 on 15 magnetic insulators, beside four in which it gave no value or didn't finish, the electronic permittivity was typically 6% from the measured one, and no crystal's mean error was much over 10%, except in two compounds of Eu, whose values were 20 and 51% too high."}, "notes": ["The indices and the reflectance, at normal incidence, hold well below the gap and above the vibrations, and the polarisability is by Clausius and Mossotti's relation. A single permittivity is a mean over directions, and the single index and the reflectance follow from the mean electronic permittivity. The principal indices are listed lowest first, and the birefringence is their spread.", "Tensors have x along a and y in the plane of a and b, and a Born tensor is that of the atom at its site's listed position, with a row for each direction of the field. An element's sites are numbered in the structure's order.", "The structure's stability wasn't tested in HSE06.", "The remaining notes are on the crystal's structure and ground state.", "In our tests on five chlorides and bromides, the gap in r²SCAN with a U was up to 1.5 eV too narrow. We have tested no fluoride, whose gap may be several eV too narrow.", "r²SCAN+U can choose the wrong magnetic order, or give one to a crystal that really has none."], "caution": "The crystal's structure or ground state is in some doubt; see the notes after the results.", "values": {"electronic_permittivity": 2.45, "refractive_index": 1.56, "principal_refractive_indices": [1.549, 1.572, 1.572], "birefringence": 0.023, "reflectance_below_the_gap": 0.048, "electronic_polarisability_Å3_per_formula_unit": 7.03, "electronic_permittivity_tensor": [[2.47, 0, 0], [0, 2.47, 0], [0, 0, 2.4]], "born_charges_e": [{"site": "Li", "mean": 1.21, "tensor": [[1.23, 0, 0], [0, 1.24, -0.01], [0, 0.16, 1.14]]}, {"site": "Mn1", "mean": 3.56, "tensor": [[3.8, 0, 0], [0, 3.8, 0], [0, 0, 3.08]]}, {"site": "Mn2", "mean": 3.73, "tensor": [[3.68, 0, 0], [0, 3.68, 0], [0, 0, 3.83]]}, {"site": "F1", "mean": -0.96, "tensor": [[-1.29, 0.4, -0.3], [0.4, -0.83, 0.17], [-0.38, 0.22, -0.76]]}, {"site": "F2", "mean": -1.02, "tensor": [[-1.2, 0.35, 0.59], [0.35, -0.8, -0.34], [0.57, -0.33, -1.06]]}, {"site": "F3", "mean": -1.07, "tensor": [[-1.26, 0.37, 0.6], [0.37, -0.83, -0.35], [0.58, -0.33, -1.11]]}]}, "structure": {"cell": {"a": 8.462, "c": 4.376}, "sites": [["Li", "6g", 0.3429, 0, 0], ["Mn", "1a", 0, 0, 0], ["Mn", "2d", "1/3", "2/3", 0.492], ["F", "6i", 0.105, 0.895, 0.2182], ["F", "6i", 0.232, 0.768, 0.7281], ["F", "6i", 0.4354, 0.5646, 0.2517]], "relaxed_in": "r²SCAN+U (U = 1.7 eV on Mn)", "starting_structure": "a calculated one from the Materials Project"}, "ground_state": {"method": "r²SCAN+U", "program": "dft", "energy_above_hull_meV_per_atom": 32, "magnetic_order": "ferromagnetic", "kind_of_order_is_decided_in_this_method": false}, "notes_on_the_results": {"notes": ["The remaining notes are on the crystal's structure and ground state.", "The crystal lies 32 meV per atom above another structure of this formula, one from the Materials Project in space group P4_2/mnm.", "The magnetic order is undecided, since the lowest states are too close to rank with confidence.", "The gap depends on the order: in r²SCAN+U and on the same k-points, another state, with opposed spins and no net moment, has a gap that is 0.21 eV wider."]}, "run_times": {"this_property": ["HSE06 single point (27 atoms, 16 k-points, spin-polarised): 49 s on 16 vCPUs (AMD EPYC).", "HSE06 DFPT permittivity and Born charges with their ground state (27 atoms, 16 k-points, further k-points of its own for the field's response, spin-polarised): 3.8 min on 32 vCPUs (AMD EPYC).", "Together these used 2.2 vCPU-hours."]}}